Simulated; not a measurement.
{"formula": "Y2Rh2Cu", "space_group": "Immm", "property": "plasma frequency and Fermi velocity", "method": {"name": "r²SCAN", "program": "The DFT code and BoltzTraP2 26.3.1", "known_error": "In our tests on 28 metals, its plasma frequencies missed the measured ones by 13% in the median and were mostly too high, most of all in the magnets Fe and FeSn, at 1.7 and 2.6 times the measured."}, "notes": ["BoltzTraP2 interpolated the bands from 911 irreducible k-points. The sums over the Fermi surface are at 300 K, without spin–orbit coupling. The plasma frequency is Drude's, unscreened. All electrons are taken to have one mean free path λ, which isn't calculated. Correlations that make electrons heavier are left out."], "structure": {"cell": {"a": 4.126, "b": 5.787, "c": 8.065}, "sites": [["Y", "4i", 0, 0, 0.2954], ["Rh", "4g", 0, 0.2632, 0], ["Cu", "2b", 0, 0.5, 0.5]], "relaxed_in": "r²SCAN", "starting_structure": "a calculated one from the Alexandria database"}, "values": {"plasma_frequency_eV": 4.08, "rms_fermi_velocity_1e5_m_per_s": 4.8, "resistivity_times_mean_free_path_1e-16_ohm_m2": 15.0, "lowest_plasma_frequency_eV": 3.66, "highest_plasma_frequency_eV": 4.49, "resistivity_times_mean_free_path_along_best_axis_1e-16_ohm_m2": 11.3, "resistivity_times_mean_free_path_along_worst_axis_1e-16_ohm_m2": 20.1}, "ground_state": {"method": "r²SCAN", "program": "dft", "energy_above_hull_meV_per_atom": 27, "magnetic_order": "none"}, "notes_on_the_results": {"notes": ["The plasma frequency is 4.49 eV along a, 4.05 along c and 3.66 along b, with a root mean square of 4.08. On their own k-mesh, these sums have 0.53 states per eV and atom at the Fermi level.", "The resistivity times λ is 11.3 × 10⁻¹⁶ Ω m² along a, 16.3 along c and 20.1 along b, with a harmonic mean of 15.0."]}, "run_times": {"this_property": ["r²SCAN single point with band energies, 4 runs (5 atoms, 576 k-points): from 13 s (bands at 136 k-points) to 21 s (bands at 331 k-points) on 4 vCPUs (AMD EPYC), summing to 73 s.", "r²SCAN single point with band energies (5 atoms, 576 k-points, bands at 911 k-points): 14 s on 16 vCPUs (AMD EPYC).", "BoltzTraP2, band interpolation and Boltzmann transport, 3 runs (5 atoms, 4 bands): from 7 s (136 irreducible k-points) to 11 s (331 irreducible k-points) on 4 vCPUs (AMD EPYC), summing to 28 s.", "Together these used 10 vCPU-minutes."]}}